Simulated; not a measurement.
{"property": "how strain changes a hop's barrier", "host": "monoclinic ZrO2", "formula": "ZrO2", "defect": "an interstitial La", "symbol": "La_i", "method": "Plane-wave PAW DFT, in a supercell of 144 sites with one k-point away from Γ, Gaussian smearing of 0.01 eV and no symmetry, at 0 K and without vibrations, dispersion or spin–orbit coupling. The starts are the lowest form and the highest saddle of the lowest path for long-range travel that a search with elastic bands had found in r²SCAN, without strain and with an older build. r²SCAN relaxed the atoms to 0.005 eV/Å without strain, and to 0.01 at each strain of the series. The saddle, to twice those forces, came from a minimum-mode search that tested its curvature and order once but not its ends, and was mostly followed by relaxations across that mode and our own Newton steps along it. HSE06 and PBEsol each moved the atoms again, without strain. Each method has its own lattice and elastic constants, and its cutoff's middle is 570 eV in r²SCAN, 510 eV in HSE06 and 510 eV in PBEsol. Each relaxed cell was searched for lower electronic states. A strained one starts from the unstrained structure and magnetic order, so another form may come lower under strain. Dipoles come from the stress less the perfect supercell's, averaged over the defect's own symmetry. Charged formation energies have Kumagai and Oba's correction, with r²SCAN's static permittivity and its slope in the strain. Their dipoles take the band edge's own slope, in place of the program's estimated offset. A barrier is a plain difference of energies.", "known_error": "This kind missed its check against measurements. The main methods missed five measured migration volumes, all small, by 93% of their mean size on average. Only one was in a host with a gap, germanium, where r²SCAN has the right sign but over twice the size. No saddle's anisotropy was checked. A migration volume can depend on the supercell's size, mostly in oxides and Ge. In r²SCAN a larger supercell changed 13 of 77 migration volumes by over 10% and 0.5 Å³, with a median of 19% among those. Ten of them were among the 32 in oxides, and two among the five in Ge.", "definitions": "Strain and stress are positive in tension. The conventional cell's a lies along x and its b in the plane of x and y, and tensors are listed as xx, yy, zz, yz, xz and xy. The elastic dipole is minus the formation energy's slope in the strain, with the atoms' chemical potentials fixed. The relaxation volume is that energy's slope in the pressure, where 1 Å³ is 6.24 meV/GPa. It's the crystal's change of volume at a fixed number of sites. An atom's listed neighbours are only its nearest, and may leave out bonds that are over about a tenth longer. A charged defect's values depend on where its electrons go, and have the Fermi level tied to the valence band's top unless they name the conduction band. Where a strain splits either edge, dipoles and slopes take its mean. The barrier is the saddle's energy over the lowest form's, which needn't lie beside it, and leaves out the defect's formation. The migration dipole is the saddle's less the mean over the lowest form's orientations, and a positive migration volume means that pressure raises the barrier. Under biaxial strain the crystal is a film on the named plane with a free face, and under uniaxial stress a bar along the named direction with free sides, both by linear elasticity.", "notes": ["In its lowest form the added La has taken a site of Zr, and the atom between the sites is the Zr that it ousted.", "Another saddle on the path lay within 0.15 eV of this one, and could become the highest under strain.", "This charge needn't be the stable one at a given Fermi level.", "Without strain, one such path runs only along one line, or any equivalent one, and the search found none as low that spreads further.", "At a biaxial strain of -2% in r²SCAN, the lowest form may have changed its form, as an atom moved 0.68 Å and its energy is 42 meV lower than the stresses account for."], "host_crystal": {"space_group": "P2_1/c", "a_b_c_Å": {"r²SCAN": [5.153, 5.225, 5.33], "HSE06": [5.15, 5.197, 5.323], "PBEsol": [5.128, 5.211, 5.296]}, "β_in_r²SCAN_degrees": 99.4, "volume_per_atom_Å3": {"r²SCAN": 11.8, "HSE06": 11.71, "PBEsol": 11.63}, "bulk_modulus_GPa": {"r²SCAN": 176, "HSE06": 203, "PBEsol": 170}, "elastic_constants_in_r²SCAN_GPa": {"C11": 320, "C12": 175, "C13": 88, "C15": 48, "C22": 399, "C23": 166, "C25": -6, "C33": 248, "C35": 9, "C44": 86, "C46": -10, "C55": 89, "C66": 130}, "band_gap_eV": {"r²SCAN": 4.15, "HSE06": 5.3, "PBEsol": 3.59}, "gap_under_pressure_meV_per_GPa": {"r²SCAN": 0.8, "HSE06": -3.6, "PBEsol": 6.0}}, "lowest_form": {"charge": 3, "net_spin_μB": 0, "structure_in_r²SCAN": {"point_group_within_0.1_Å": "1", "in_words": "One La has 7 O at 2.20 to 2.54 Å and 1 Zr at 3.13 Å, and lies 0.34 Å from a site of Zr, which in the perfect crystal has 7 neighbours at a mean 2.16 Å. One Zr lies between the sites, with 5 O at 1.98 to 2.15 Å, 2 O at 2.48 to 2.56 Å and 1 Zr at 2.68 Å. The host's other largest moves are Zr by 0.52 Å, Zr by 0.39 Å, O by 0.36 Å and O by 0.35 Å.", "nearest_atoms_Å": ["La -0.31 -1.47 -0.45", "Zr 0.31 1.47 0.45", "O 1.46 2.98 -0.10", "O 1.03 0.48 -1.09", "O -1.35 2.57 1.00", "O 0.53 -0.26 1.58", "O 0.92 2.12 2.42", "O 1.74 -2.17 -0.04", "O -1.21 -2.83 -1.98", "O -1.61 -2.86 0.90", "O -1.48 -0.07 -2.09", "O -0.84 2.47 -1.50", "O -1.86 0.13 0.76", "Zr -1.08 0.95 2.69", "Zr 2.93 1.49 -0.94"]}, "Bader_charges_and_volumes_in_r²SCAN": "La +2.13 e and 16.7 Å³; Zr +2.46 e and 9.7 Å³; the perfect host's O -1.34 e and 12.7 Å³; the perfect host's Zr +2.69 e and 10.0 Å³", "elastic_dipole_eV": {"r²SCAN": [33.5, 44.8, 36.3, 0.7, -0.1, 6.9], "HSE06": [37.2, 45.3, 44.3, 0.3, -0.3, 6.4], "PBEsol": [29.5, 42.9, 30.9, 0.9, 0.1, 6.9]}, "relaxation_volume_Å3": {"r²SCAN": 32.2, "HSE06": 32.9, "PBEsol": 28.9}, "relaxation_volume_with_the_Fermi_level_at_the_conduction_band_Å3": {"r²SCAN": 32.6, "HSE06": 31.2, "PBEsol": 31.7}}, "saddle": {"charge": 3, "net_spin_μB": 0, "structure_in_r²SCAN": {"point_group_within_0.1_Å": "1", "in_words": "One La lies between the sites, with 3 O at 2.13 to 2.21 Å, 2 O at 2.57 to 2.66 Å, 2 Zr at 2.83 to 2.89 Å and 2 O at 2.93 to 2.97 Å. One Zr lies between the sites, with 6 O at 1.99 to 2.25 Å. A site of Zr, which in the perfect crystal has 7 neighbours at a mean 2.16 Å, is empty, with 2 O at 1.98 to 2.12 Å, 3 O at 2.29 to 2.33 Å, 1 O at 2.63 Å and 1 O at 2.82 Å from its middle. The host's other largest moves are O by 0.79 Å, Zr by 0.52 Å, O by 0.46 Å and O by 0.46 Å.", "nearest_atoms_Å": ["La -0.20 -0.85 1.02", "Zr 0.57 0.66 -1.33", "O 1.34 1.14 0.50", "O -1.02 1.85 -1.18", "O 1.75 2.10 -2.05", "O 1.26 -0.39 -3.00", "O 1.10 -1.27 -0.70", "O -1.22 -0.69 -1.44", "O 0.33 -0.27 3.00", "O -2.33 -1.11 1.49", "O -1.53 1.70 1.59", "Zr -0.99 -2.19 3.38", "O -1.46 -3.47 1.61", "O -0.23 -1.58 5.21"]}, "Bader_charges_and_volumes_in_r²SCAN": "La +1.96 e and 17.2 Å³; Zr +2.51 e and 9.6 Å³", "elastic_dipole_eV": {"r²SCAN": [21.8, 36.6, 34.5, -3.6, -3.3, 2.8], "HSE06": [25.5, 38.2, 42.0, -4.5, -4.5, 2.6], "PBEsol": [19.0, 34.5, 30.4, -2.9, -2.5, 2.9]}, "relaxation_volume_Å3": {"r²SCAN": 27.4, "HSE06": 28.3, "PBEsol": 24.9}, "relaxation_volume_with_the_Fermi_level_at_the_conduction_band_Å3": {"r²SCAN": 27.8, "HSE06": 26.6, "PBEsol": 27.8}}, "hop": {"largest_moves_between_its_ends": "La by (0.9, -1.9, 0.3) Å", "barrier_eV": {"r²SCAN": 1.9, "HSE06": 2.07, "PBEsol": 1.79}, "migration_dipole_eV": {"r²SCAN": [-11.7, -8.2, -1.8, -3.6, -3.1, 2.8], "HSE06": [-11.7, -7.1, -2.3, -4.5, -4.2, 2.6], "PBEsol": [-10.5, -8.3, -0.5, -2.9, -2.6, 2.9]}, "migration_volume_Å3": {"r²SCAN": -4.8, "HSE06": -4.6, "PBEsol": -4.0}, "slopes_of_the_barrier": {"meV_per_%_of_biaxial_strain": {"(0 0 1)": {"r²SCAN": 169, "HSE06": 149, "PBEsol": 175}}, "meV_per_%_of_strain_under_uniaxial_stress": {"[1 0 0]": {"r²SCAN": 64, "HSE06": 65, "PBEsol": 56}}}, "classical_rates_with_an_assumed_prefactor_of_1e13_per_s": {"at_400_°C": {"log10_of_hops_per_s": {"r²SCAN": -1.2, "HSE06": -2.5, "PBEsol": -0.4}, "factor_at_1_GPa_of_pressure": {"r²SCAN": 1.7, "HSE06": 1.6, "PBEsol": 1.5}, "range_of_the_methods_in_decades": 2.1}}}, "agreement_of_the_methods": "Each of the defect's volumes and slopes has 3 methods. Of the 7 that aren't close to zero, they agree on every sign, and their range is a median 12% of the largest size.", "series_in_r²SCAN": {"hydrostatic_pressure": {"volume_change_%": [-1.5, 0.0, 1.5], "pressure_GPa": [2.44, 0.0, -2.84], "lowest_form": {"mean_distance_from_La_to_its_5_nearest_O_Å": [2.328, 2.335, 2.345]}, "saddle": {"mean_distance_from_La_to_its_3_nearest_O_Å": [2.174, 2.176, 2.179]}, "barrier_eV": [1.827, 1.902, 1.978]}, "biaxial_strain_on_(0 0 1)": {"strain_%": [-2.0, -1.0, 0.0, 1.0, 2.0], "stress_GPa": [-7.99, -4.03, 0.0, 3.92, 7.67], "volume_change_per_unit_strain": 0.99, "lowest_form": {"mean_distance_from_La_to_its_5_nearest_O_Å": [2.327, 2.322, 2.335, 2.349, 2.364]}, "saddle": {"mean_distance_from_La_to_its_3_nearest_O_Å": [2.177, 2.176, 2.176, 2.177, 2.178]}, "barrier_eV": [1.716, 1.731, 1.902, 2.061, 2.194]}, "uniaxial_stress_along_[1 0 0]": {"strain_%": [-1.0, 0.0, 1.0], "stress_GPa": [-2.08, 0.0, 2.22], "volume_change_per_unit_strain": 0.52, "lowest_form": {"mean_distance_from_La_to_its_5_nearest_O_Å": [2.332, 2.335, 2.339]}, "saddle": {"mean_distance_from_La_to_its_3_nearest_O_Å": [2.174, 2.176, 2.178]}, "barrier_eV": [1.841, 1.902, 1.968]}}, "run_times": ["r²SCAN relaxation and search for lower states of the perfect supercell, in the DFT code (144 atoms): 147 s on 8 vCPUs (AMD EPYC).", "r²SCAN relaxation and search for lower states, in the DFT code, 2 runs (145 atoms): 185 to 298 s each on 8 vCPUs (AMD EPYC, Intel Xeon).", "r²SCAN relaxations and searches for lower states under strain of the perfect supercell, in the DFT code, 3 runs (144 atoms): 333 to 593 s each on 8 vCPUs (AMD EPYC).", "r²SCAN relaxations and searches for lower states under strain, in the DFT code (145 atoms): 3,957 s on 8 vCPUs (Intel Xeon).", "r²SCAN saddle search and search for lower states, in the DFT code (145 atoms): 623 s on 8 vCPUs (AMD EPYC).", "r²SCAN saddle searches and searches for lower states under strain, in the DFT code (145 atoms): 1,599 s on 8 vCPUs (AMD EPYC).", "HSE06 relaxation and search for lower states of the perfect supercell, in the DFT code (144 atoms): 37 s on one H200.", "HSE06 relaxation and search for lower states, in the DFT code (145 atoms): 38 s on one H200.", "HSE06 saddle search and search for lower states, in the DFT code (145 atoms): 35 s on one H200.", "PBEsol relaxation and search for lower states of the perfect supercell, in the DFT code (144 atoms): 89 s on 8 vCPUs (AMD EPYC).", "PBEsol relaxation and search for lower states, in the DFT code (145 atoms): 100 s on 8 vCPUs (AMD EPYC).", "PBEsol saddle search and search for lower states, in the DFT code (145 atoms): 318 s on 8 vCPUs (Intel Xeon)."]}